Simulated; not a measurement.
{"title": "On amorphous AlF₃, one Al atom takes 2 NMe₂ in exchange for the surface's halide", "sort": "ligand exchange", "process": "A model of a step in thermal atomic layer etching. Materials and reagents are varied systematically, so this pair needn't be a known or workable etch.", "surface": "amorphous AlF₃. The reacting atom is one of the top Al atoms, chosen for its low coordination. It starts with 5 F as neighbours, of which 1 F is terminal.", "notation": "Each energy is that of its equation's right side less the left, so it's negative where energy is released. What isn't in square brackets is a gas. NMe₂ is dimethylamide.", "series": [{"series": "On fluorides and fluorinated surfaces, a metal atom takes 2 NMe₂ in exchange for the surface's halide", "what_changes": "the surface", "here": "amorphous AlF₃"}, {"series": "On surfaces of AlF₃, a metal atom takes 2 NMe₂ in exchange for the surface's halide", "what_changes": "the face or the site", "here": "amorphous AlF₃"}, {"series": "On amorphous AlF₃, one Al atom takes 2 of an anionic ligand in exchange for the surface's halide", "what_changes": "the ligand", "here": "NMe₂"}, {"series": "On amorphous AlF₃, one Al atom takes one NMe₂ after another", "what_changes": "their number", "here": 2}], "method": {"slab": "The slab is the lowest of 16 melts that were quenched within about 25 ps by the learned potential PET-MAD with D3(BJ). Both its sides were relaxed in r²SCAN+rVV10 before its lowest atoms were held. For this record DFT relaxed all but the 46 held atoms of the slab's 104 (Al₂₆F₇₈), in a periodic cell of 11.80 by 11.80 Å at 90° (1.39 nm²) that is 30 Å high.", "dft": "Plane-wave PAW DFT in our DFT code, with a cutoff of 570 eV (around which the plane waves fade out), the Γ point alone, Gaussian smearing of 0.02 eV and a dipole correction. Each gas is one molecule in a box, at the same cutoff. Structures were converged on r²SCAN+rVV10's own forces, to 0.03 eV/Å unless a doubt says otherwise, by our optimiser, in which a learned potential only chooses the next point. Each energy is then a single point with a search for lower electronic states, magnetic ones included. The values in HSE06-D3(BJ), rev-vdW-DF2, RPBE and ωB97M-V are such single points on r²SCAN+rVV10's structures, and not those methods' own minima or saddles. RPBE has no dispersion term, so can put a state that dispersion binds, as it does a large adsorbed molecule, far too high.", "search": "Each changed surface was searched with the potential PET-MAD-S 1.6, learned from r²SCAN without spin, with D3(BJ) added, in 144 to 576 relaxations from random starts, short hot dynamics, ligands placed anew and hops of anions. Only forms in which every ligand is whole and bonded to the reacting atom, and no other metal atom has moved by over 1.6 Å, were counted. Those counts include a deeper search, from new starts and with more moves of anions, for the surface with 2 NMe₂ on its Al atom and 2 F fewer and the surface without its Al atom and 3 F. The vacancy was also searched without the limit on moves, which gained 0.1 eV at most. Molecules' shapes and spins were searched with the learned potential OrbMol-v2. DFT relaxed the lowest one or few of each, and its own lowest is given. A lower form may exist."}, "known_errors": ["This sort missed our check against the temperatures at which chlorosilanes and TiCl₄ begin to etch fluoride powders, which tests only an order. Over 17 cases, the energy of an atom's whole removal from one flat face in r²SCAN+rVV10 put 28 of 38 like pairs (74%) in the measured order, where the mark was 75% and chance gives 50%. Those cases rest on seven slabs, and no other ligand or sort of surface was tested.", "A search with twice the effort and another seed led DFT to a form of one of the changed surfaces over 0.1 eV lower in 11 of 46 repeated cases (by up to 1.33 eV). Those repeats were made without any deeper search. On halides, slabs with 1.5 to 2.1 times the atoms changed 12 cases' energies by 0.076 eV on average (2.1% of their mean size), and by at most 0.22. VASP, on the same structures and where it found the same total moments, changed 26 cases' energies by 0.035 eV on average (1.3% of their mean size), and by at most 0.18. A finer k-mesh changed 24 cases' energies by 0.007 eV on average (0.2% of their mean size), and by at most 0.08.", "With two or more ligands on the atom, one search alone can miss a far lower form. ", "Molecules and crystals passed our check of the changes between like cases, against measured or tabulated enthalpies, which include the vibrations that these energies lack. r²SCAN+rVV10's mean errors, with their shares of the enthalpies' mean size, were 0.17 eV (5%) for 19 sublimations of halides, 0.10 eV (9%) for 13 gaseous dimers and adducts, 0.31 eV (33%) for 9 gas reactions that each exchange two to four F for Cl (half of it from InF₃ alone) and 0.33 eV (35%) for 4 reactions that form gaseous acetylacetonates. In the first two groups its values mostly lie above the enthalpies. On r²SCAN+rVV10's structures the four shares were 4, 8, 50 and 52% in HSE06-D3(BJ); 11, 10, 39 and 46% in rev-vdW-DF2; 43, 42, 41 and 53% in RPBE; 4, 5, 35 and 24% in ωB97M-V.", "Energies are electronic ones, extrapolated to no smearing, with no zero-point, thermal or entropy terms and no spin–orbit coupling. They hold for this slab and coverage, and the slab's size wasn't varied for this case.", "These are differences between minima. No barrier was calculated, nor any decomposition of the ligands, and each gas is the one written molecule, though some would condense or form larger ones."], "doubts": ["An amorphous surface has many unlike sites, and this is one site of one small model."], "values": [{"quantity": "energy to take up the last ligand from its acid", "definition": "[the surface with 1 NMe₂ on its Al atom and 1 F fewer] + HNMe₂ → [the surface with 2 NMe₂ on its Al atom and 2 F fewer] + HF", "eV": {"r²SCAN+rVV10": 0.71, "HSE06-D3(BJ)": 0.6, "rev-vdW-DF2": 0.71, "RPBE": 1.44, "ωB97M-V": 0.62}, "agreement": "The 4 methods with dispersion agree on the sign, and span 0.11 eV, or 15% of r²SCAN+rVV10's value. RPBE, without dispersion, has the same sign as r²SCAN+rVV10."}, {"quantity": "energy for the atom to leave with its ligands", "definition": "[the surface with 2 NMe₂ on its Al atom and 2 F fewer] → [the surface without its Al atom and 3 F] + AlF(NMe₂)₂", "eV": {"r²SCAN+rVV10": 4.73, "HSE06-D3(BJ)": 4.33, "rev-vdW-DF2": 3.97, "RPBE": 1.53, "ωB97M-V": 4.67}, "agreement": "The 4 methods with dispersion agree on the sign, and span 0.76 eV, or 16% of r²SCAN+rVV10's value. RPBE, without dispersion, has the same sign as r²SCAN+rVV10."}, {"quantity": "energy for the atom to leave as its plain halide", "definition": "[the starting surface] → [the surface without its Al atom and 3 F] + AlF₃", "eV": {"r²SCAN+rVV10": 4.39, "HSE06-D3(BJ)": 3.93, "rev-vdW-DF2": 3.69, "RPBE": 2.43, "ωB97M-V": 4.2}, "agreement": "The 4 methods with dispersion agree on the sign, and span 0.70 eV, or 16% of r²SCAN+rVV10's value. RPBE, without dispersion, has the same sign as r²SCAN+rVV10."}, {"quantity": "energy of the whole removal from this site", "definition": "[the starting surface] + 2 HNMe₂ → [the surface without its Al atom and 3 F] + AlF(NMe₂)₂ + 2 HF", "eV": {"r²SCAN+rVV10": 6.4, "HSE06-D3(BJ)": 5.81, "rev-vdW-DF2": 5.6, "RPBE": 4.53, "ωB97M-V": 6.15}, "agreement": "The 4 methods with dispersion agree on the sign, and span 0.80 eV, or 13% of r²SCAN+rVV10's value. RPBE, without dispersion, has the same sign as r²SCAN+rVV10."}, {"quantity": "dimerisation energy of the product", "definition": "2 AlF(NMe₂)₂ → (AlF(NMe₂)₂)₂", "eV": {"r²SCAN+rVV10": -2.74, "HSE06-D3(BJ)": -2.65, "rev-vdW-DF2": -2.45, "RPBE": -1.69, "ωB97M-V": -2.69}, "agreement": "The 4 methods with dispersion agree on the sign, and span 0.29 eV, or 11% of r²SCAN+rVV10's value. RPBE, without dispersion, has the same sign as r²SCAN+rVV10."}, {"quantity": "energy to take up the last ligand from another reagent", "definition": "[the surface with 1 NMe₂ on its Al atom and 1 F fewer] + Ga(NMe₂)₃ → [the surface with 2 NMe₂ on its Al atom and 2 F fewer] + GaF(NMe₂)₂", "eV": {"r²SCAN+rVV10": -0.02, "HSE06-D3(BJ)": -0.08, "rev-vdW-DF2": 0.01, "RPBE": 0.53, "ωB97M-V": -0.08}, "agreement": "The 4 methods with dispersion lie on both sides of zero, and span 0.09 eV."}, {"quantity": "energy of the whole removal from this site by that reagent", "definition": "[the starting surface] + 2 Ga(NMe₂)₃ → [the surface without its Al atom and 3 F] + AlF(NMe₂)₂ + 2 GaF(NMe₂)₂", "eV": {"r²SCAN+rVV10": 4.93, "HSE06-D3(BJ)": 4.45, "rev-vdW-DF2": 4.21, "RPBE": 2.71, "ωB97M-V": 4.76}, "agreement": "The 4 methods with dispersion agree on the sign, and span 0.72 eV, or 15% of r²SCAN+rVV10's value. RPBE, without dispersion, has the same sign as r²SCAN+rVV10."}], "notes": ["With 2 NMe₂, 1 of the surface's own F has gone to a new site, and that state's energy includes this, on which the methods can differ much."], "states": {"about": "All of these are r²SCAN+rVV10's, unless a key names another method. An atom's number is its place in the cell, and a bonded neighbour is any atom within about 1.3 times the sum of the covalent radii. A slab's gap and edges are those of the whole thin slab at its k-points, surface states and underside included, so they aren't the material's own. Where a molecule has no bound empty level, its LUMO is a state of its box. The dipole is the whole cell's, and is positive where its positive end is on top. Numbers differ from state to state. Positions are those of the reacting atom, its ligands and their bonded neighbours, or of the atoms around a vacancy, with the vacuum along +z.", "each": [{"state": "the starting surface", "formula": "Al₂₆F₇₈", "bonded_neighbours_Å": {"Al17": "F99 1.64, F79 1.80, F37 1.80, F102 1.83, F95 1.86"}, "bonds_that_tie_it_to_the_surface_Å": {"Al17": [1.8, 1.8, 1.83, 1.86]}, "bader_charges_e": {"Al17": 2.64}, "gap_eV": {"r²SCAN+rVV10": 6.56, "HSE06-D3(BJ)": 7.94}, "band_edges_from_the_vacuum_eV": {"r²SCAN+rVV10": {"highest_filled": -9.36, "lowest_empty": -2.8}, "HSE06-D3(BJ)": {"highest_filled": -10.57, "lowest_empty": -2.63}}, "dipole_e_Å": 0.62, "positions_Å": "Al17 8.90 16.93 15.01; F37 7.12 16.92 14.73; F79 10.69 17.07 14.83; F95 8.91 18.77 14.82; F99 8.87 16.38 16.55; F102 8.98 15.66 13.69"}, {"state": "the surface with 1 NMe₂ on its Al atom and 1 F fewer", "formula": "Al₂₆C₂H₆NF₇₇", "other_starts_relaxed_by_dft_lie_higher_by_eV": [0.13, 0.15, 0.15], "bonded_neighbours_Å": {"Al17": "F98 1.66, F78 1.80, F101 1.86, F94 1.90, N104 1.93"}, "bonds_that_tie_it_to_the_surface_Å": {"Al17": [1.8, 1.86, 1.9]}, "ligands'_bonds_to_metal_atoms_Å": ["NMe₂: N104–Al17 1.93, N104–Al22 1.95"], "rise_from_its_starting_place_Å": 0.06, "bader_charges_e": {"Al17": 2.61, "N104": -1.52, "sum over the ligands": -0.76}, "gap_eV": {"r²SCAN+rVV10": 5.79, "HSE06-D3(BJ)": 6.76}, "dipole_e_Å": 0.93}, {"state": "the surface with 2 NMe₂ on its Al atom and 2 F fewer", "formula": "Al₂₆C₄H₁₂N₂F₇₆", "other_starts_relaxed_by_dft_lie_higher_by_eV": [0.24, 0.66, 0.77, 0.78, 0.88], "bonded_neighbours_Å": {"Al17": "F79 1.83, F94 1.91, F67 2.02, F37 2.06, N112 1.89, N103 1.90"}, "bonds_that_tie_it_to_the_surface_Å": {"Al17": [1.83, 1.91, 2.02, 2.06]}, "ligands'_bonds_to_metal_atoms_Å": ["NMe₂: N103–Al17 1.90, N103–Al22 2.01", "NMe₂: N112–Al10 2.03, N112–Al17 1.89"], "rise_from_its_starting_place_Å": -0.62, "bader_charges_e": {"Al17": 2.57, "N103": -1.54, "N112": -1.56, "sum over the ligands": -1.5}, "gap_eV": {"r²SCAN+rVV10": 5.78, "HSE06-D3(BJ)": 6.76}, "band_edges_from_the_vacuum_eV": {"r²SCAN+rVV10": {"highest_filled": -7.68, "lowest_empty": -1.9}, "HSE06-D3(BJ)": {"highest_filled": -8.42, "lowest_empty": -1.66}}, "dipole_e_Å": 1.25, "positions_Å": "Al10 11.67 17.44 13.54; Al17 8.90 17.37 14.39; Al22 6.04 17.89 13.73; F37 7.70 18.33 13.02; F67 10.03 18.31 13.01; F79 8.96 15.81 13.45; F94 8.81 19.22 14.83; N103 7.19 16.94 15.08; C104 6.97 17.45 16.47; C105 6.84 15.49 15.10; H106 7.53 16.83 17.17; H107 5.91 17.39 16.73; H108 7.29 18.48 16.56; H109 7.60 14.92 15.65; H110 6.76 15.09 14.09; H111 5.89 15.35 15.61; N112 10.58 17.19 15.24; C113 10.99 18.27 16.20; C114 10.72 15.93 16.01; H115 12.02 18.07 16.53; H116 10.34 18.24 17.08; H117 10.96 19.25 15.76; H118 10.27 15.08 15.50; H119 10.21 16.04 16.98; H120 11.76 15.70 16.21"}, {"state": "HNMe₂", "formula": "C₂H₇N", "bonded_neighbours_Å": {"H1": "N2 1.01"}, "bader_charges_e": {"H1": 0.34, "N2": -1.03}}, {"state": "HF", "formula": "HF", "bonded_neighbours_Å": {"H1": "F2 0.92"}, "bader_charges_e": {"H1": 0.72, "F2": -0.72}}, {"state": "the surface without its Al atom and 3 F", "formula": "Al₂₅F₇₅", "other_starts_relaxed_by_dft_lie_higher_by_eV": [0.28, 0.29, 0.43, 0.45, 0.72], "bonded_neighbours_Å": {"F36": "Al21 1.72, Al14 1.96", "F92": "Al14 1.66", "Al10": "F100 1.73, F44 1.73, F66 1.75, F70 1.76, F59 1.83", "Al14": "F92 1.66, F35 1.85, F45 1.86, F66 1.86, F89 1.87, F36 1.96", "Al21": "F26 1.71, F36 1.72, F37 1.75, F42 1.80, F75 1.82", "Al23": "F76 1.71, F97 1.73, F59 1.74, F96 1.76, F34 1.80", "F96": "Al23 1.76, Al16 1.88", "Al16": "F30 1.63, F87 1.76, F88 1.80, F81 1.87, F96 1.88"}, "gap_eV": {"r²SCAN+rVV10": 6.15, "HSE06-D3(BJ)": 7.52}, "dipole_e_Å": 0.1, "positions_Å": "Al10 11.56 5.80 13.32; Al14 8.76 7.96 13.40; Al16 12.35 1.02 14.53; Al21 5.82 6.28 13.56; Al23 10.15 2.70 12.50; F36 7.53 6.43 13.46; F92 8.89 7.92 15.05; F96 10.89 2.07 13.97"}, {"state": "AlF(NMe₂)₂", "formula": "AlC₄H₁₂N₂F", "bonded_neighbours_Å": {"Al1": "F2 1.65, N3 1.76, N12 1.76"}, "bader_charges_e": {"Al1": 2.5, "F2": -0.89, "N3": -1.53, "N12": -1.53}, "homo_lumo_gap_eV": {"r²SCAN+rVV10": 4.43, "HSE06-D3(BJ)": 5.03}, "positions_Å": "Al1 8.96 8.54 8.85; F2 7.75 7.78 9.67; N3 8.49 9.85 7.76; C4 9.37 10.85 7.19; C5 7.11 10.04 7.35; H6 9.02 11.86 7.44; H7 9.41 10.78 6.10; H8 10.39 10.75 7.58; H9 6.75 11.03 7.64; H10 6.47 9.29 7.81; H11 7.01 9.95 6.26; N12 10.61 7.98 9.15; C13 10.92 7.12 10.28; C14 11.77 8.26 8.35; H15 10.03 6.89 10.86; H16 11.65 7.59 10.95; H17 11.35 6.16 9.94; H18 12.25 7.33 8.01; H19 12.53 8.83 8.91; H20 11.51 8.83 7.46"}, {"state": "AlF₃", "formula": "AlF₃", "bonded_neighbours_Å": {"Al1": "F4 1.63, F3 1.63, F2 1.63"}, "bader_charges_e": {"Al1": 2.6, "F4": -0.87}}, {"state": "(AlF(NMe₂)₂)₂", "formula": "Al₂C₈H₂₄N₄F₂", "other_starts_relaxed_by_dft_lie_higher_by_eV": [0.06], "bonded_neighbours_Å": {"Al1": "F2 1.67, N3 1.78, N23 1.94, N12 1.94", "Al21": "F22 1.67, N32 1.78, N12 1.95, N23 1.95"}, "bader_charges_e": {"Al1": 2.53, "Al21": 2.53, "F22": -0.89, "N32": -1.5}}, {"state": "Ga(NMe₂)₃", "formula": "GaC₆H₁₈N₃", "bonded_neighbours_Å": {"Ga1": "N11 1.81, N20 1.81, N2 1.81"}, "bader_charges_e": {"Ga1": 1.65, "N20": -1.27}}, {"state": "GaF(NMe₂)₂", "formula": "GaC₄H₁₂N₂F", "bonded_neighbours_Å": {"Ga1": "F2 1.76, N3 1.79, N12 1.79"}, "bader_charges_e": {"Ga1": 1.75, "F2": -0.75, "N12": -1.28}}]}, "run_times": ["r²SCAN+rVV10 relaxation in our DFT code, with the learned potential PET-MAD choosing the steps, 22 runs (100 to 120 atoms): 39 to 195 s each on 16 vCPUs (AMD EPYC, Intel Xeon).", "r²SCAN+rVV10 single point in our DFT code, with a search for lower electronic states, 22 runs (100 to 120 atoms): 46 to 218 s each on 16 vCPUs (AMD EPYC, Intel Xeon).", "search for low forms with the learned potential PET-MAD and D3(BJ), 5 runs (100 to 120 atoms): 1,260 to 3,715 s each on 16 vCPUs (AMD EPYC, Intel Xeon).", "search for low forms with the learned potential PET-MAD and D3(BJ), 4 runs (100 to 104 atoms): 1,318 to 2,254 s each on 32 vCPUs (AMD EPYC).", "rev-vdW-DF2 single point in our DFT code, with a search for lower electronic states, 5 runs (100 to 120 atoms): 31 to 68 s each on 16 vCPUs (AMD EPYC).", "RPBE single point in our DFT code, with a search for lower electronic states, 5 runs (100 to 120 atoms): 21 to 107 s each on 16 vCPUs (AMD EPYC, Intel Xeon).", "HSE06-D3(BJ) single point in our DFT code, with a search for lower electronic states, 2 runs (100 to 104 atoms): 11 s each on one H200.", "ωB97M-V single point in our DFT code, with a search for lower electronic states, 2 runs (100 to 104 atoms): 31 to 33 s each on one H200.", "HSE06-D3(BJ) single point in our DFT code, with a search for lower electronic states, 3 runs (100 to 120 atoms): 14 to 17 s each on one H100.", "ωB97M-V single point in our DFT code, with a search for lower electronic states, 3 runs (100 to 120 atoms): 31 to 36 s each on one H100.", "search for a molecule's low forms with the learned potential OrbMol-v2, 7 runs (2 to 39 atoms): 16 to 147 s each on 8 vCPUs (AMD EPYC, Intel Xeon).", "r²SCAN+rVV10 relaxation of a molecule in our DFT code, with the learned potential OrbMol-v2 choosing the steps, 8 runs (2 to 40 atoms): 12 to 54 s each on 16 vCPUs (AMD EPYC).", "r²SCAN+rVV10 single point of a molecule in our DFT code, with a search for lower electronic states, 3 runs (2 to 10 atoms): 29 to 39 s each on 8 vCPUs (AMD EPYC).", "rev-vdW-DF2 single point of a molecule in our DFT code, with a search for lower electronic states, 4 runs (2 to 20 atoms): 18 to 30 s each on 8 vCPUs (AMD EPYC).", "RPBE single point of a molecule in our DFT code, with a search for lower electronic states, 4 runs (2 to 20 atoms): 9 to 17 s each on 8 vCPUs (AMD EPYC).", "HSE06-D3(BJ) single point of a molecule in our DFT code, with a search for lower electronic states, 3 runs (2 to 10 atoms): 19 to 29 s each on 8 vCPUs (AMD EPYC).", "ωB97M-V single point of a molecule in our DFT code, with a search for lower electronic states, 3 runs (2 to 10 atoms): 63 to 83 s each on 8 vCPUs (AMD EPYC).", "a run of our DFT code that needed more memory (20 atoms): 30 s on 8 vCPUs (AMD EPYC).", "r²SCAN+rVV10 single point of a molecule in our DFT code, with a search for lower electronic states, 5 runs (20 to 40 atoms): 36 to 97 s each on 16 vCPUs (AMD EPYC, Intel Xeon).", "HSE06-D3(BJ) single point of a molecule in our DFT code, with a search for lower electronic states (20 atoms): 99 s on 16 vCPUs (Intel Xeon).", "ωB97M-V single point of a molecule in our DFT code, with a search for lower electronic states, 3 runs (20 to 28 atoms): 17 to 29 s each on one H200.", "rev-vdW-DF2 single point of a molecule in our DFT code, with a search for lower electronic states, 3 runs (20 to 40 atoms): 24 to 41 s each on 16 vCPUs (AMD EPYC).", "RPBE single point of a molecule in our DFT code, with a search for lower electronic states, 3 runs (20 to 40 atoms): 15 to 30 s each on 16 vCPUs (AMD EPYC).", "HSE06-D3(BJ) single point of a molecule in our DFT code, with a search for lower electronic states, 3 runs (20 to 40 atoms): 13 to 17 s each on one H200.", "a run of our DFT code that needed more memory (40 atoms): 242 s on 16 vCPUs (AMD EPYC 9755).", "ωB97M-V single point of a molecule in our DFT code, with a search for lower electronic states (40 atoms): 254 s on 32 vCPUs (Intel Xeon)."]}